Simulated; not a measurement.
{"formula": "La2YPd2", "space_group": "P4/mbm", "property": "relaxed structure and formation energy", "method": {"name": "r²SCAN", "program": "dft", "known_error": "On alloys and other crystals with few anions or none in our tests, it missed measured formation enthalpies by 0.05 eV per atom and volumes by 1.5% on average. Its competing phases and elements may have used any of our builds. Put on one zero, their energies agreed within 0.13 meV per atom in nine of ten, but about one magnetic run in fifty ended in another state."}, "notes": ["A learned potential took the relaxation's first steps, and DFT finished it. No distortion of lower symmetry was looked for, except any that an order of spins or orbitals brings, so the crystal may be unstable against one.", "The hull is built from a list of measured and predicted phases of these elements, in the same method. Most of those were relaxed by a learned potential and then loosely by DFT, which in a few left the potential's cell as it was.", "In our tests the cohesive energies of 22 transition metals missed by 0.4 eV per atom on average, and a compound carries its elements' errors in proportion.", "The states at the Fermi level are averaged over about 0.1 eV.", "The formation energy is relative to double hcp La, hcp Y (ferromagnetic in r²SCAN, unlike the real metal; the moments lower that metal by about 40 meV per Y atom) and fcc Pd (ferromagnetic in r²SCAN, unlike the real metal; the moments lower that metal by about 10 meV per Pd atom).", "Our list of phases has no other structure of this formula, so none was compared."], "structure": {"cell": {"a": 8.019, "c": 4.116}, "sites": [["La", "4g", 0.1694, 0.6694, 0], ["Y", "2b", 0, 0, 0.5], ["Pd", "4h", 0.3701, 0.8701, 0.5]], "relaxed_in": "r²SCAN", "before_relaxation": {"source": "a calculated one from the Open Quantum Materials Database", "space_group": "P4/mbm", "cell": {"a": 8.022, "c": 4.104}, "sites": [["La", "4g", 0.1688, 0.6688, 0], ["Y", "2b", 0, 0, 0.5], ["Pd", "4h", 0.3692, 0.8692, 0.5]]}}, "values": {"formation_energy_eV_per_atom": -0.677, "energy_above_hull_meV_per_atom": 43, "cohesive_energy_eV_per_atom": 4.71, "band_gap_eV": 0.0, "states_at_fermi_level_per_eV_per_atom": 0.98, "unenhanced_sommerfeld_coefficient_mJ_per_K2_per_mol_of_atoms": 2.32, "density_g_per_cm3": 7.27, "volume_Å3_per_atom": 26.47, "magnetic_order": "none", "dimensions_of_bonding": 3, "is_polar": false, "nearest_neighbours_Å": {"Pd–Pd": 2.95, "La–Pd": 3.07, "Y–Pd": 3.15}, "neighbours": {"La": "6 Pd (2 at 3.07 and 4 at 3.18 Å), 4 Y at 3.62 Å and 1 La at 3.84 Å", "Y": "4 Pd at 3.15 Å and 8 La at 3.62 Å", "Pd": "1 Pd at 2.95 Å, 6 La (2 at 3.07 and 4 at 3.18 Å) and 2 Y at 3.15 Å"}, "lowest_mixture_of_other_formulas": [{"formula": "La7Pd3", "space_group": "P6_3mc", "share_of_atoms": 0.5, "formation_energy_eV_per_atom": -0.534, "structure_is_from": "the Materials Project"}, {"formula": "YPd", "space_group": "Cmcm", "share_of_atoms": 0.4, "formation_energy_eV_per_atom": -0.921, "structure_is_from": "the Materials Project"}, {"formula": "LaPd", "space_group": "Cmcm", "share_of_atoms": 0.1, "formation_energy_eV_per_atom": -0.844, "structure_is_from": "the Materials Project"}], "energy_above_that_mixture_meV_per_atom": 43}, "notes_on_the_results": {"notes": ["No lower state came from starting with parallel or opposed spins. The first, coarse run had moments, which died in the relaxation."]}, "run_times": {"relaxation_and_ground_state": ["The learned potential PET-MAD, first guess at the structure, which DFT may not use (10 atoms): 10 s on 4 vCPUs (AMD EPYC).", "r²SCAN single point, 13 runs: from 11 s (10 atoms, 108 k-points, light settings) to 49 s (20 atoms, 54 k-points, spin-polarised, light settings) on 4 vCPUs (AMD EPYC), summing to 4.8 min.", "r²SCAN single point, 4 runs (spin-polarised, light settings): from 10 s (10 atoms, 108 k-points) to 26 s (20 atoms, 80 k-points) on 16 vCPUs (AMD EPYC), summing to 63 s.", "r²SCAN relaxation, 2 runs (10 atoms, 160 k-points, spin-polarised, 5 steps): 17 to 23 s each on 16 vCPUs (AMD EPYC).", "r²SCAN single point with band energies (10 atoms, 160 k-points, bands at 103 k-points): 13 s on 16 vCPUs (AMD EPYC).", "Together these used 51 vCPU-minutes."]}}